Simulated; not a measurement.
{"formula": "Cs5Am2S4ICl8", "space_group": "Immm", "property": "orbital make-up of the electronic states", "method": {"name": "r²SCAN+rVV10, with Löwdin's projections of the states", "program": "our DFT code", "known_error": "In our tests on 61 crystals, our DFT code and VASP agreed within 0.05 eV on a centre and 1 point on a share nine times in ten, but another choice of orbitals often changes a share by 10 to 60% of itself, and typically moves a centre by 0.1 eV, or by 0.3 for an early metal's d and 0.7 for a metal's p."}, "notes": ["Our DFT code projects the states on free atoms' orbitals, made orthogonal by Löwdin's method, and our own script averages over energy, so counts and shares are approximate.", "A shell's centre is the mean energy of the middle 80% of its filled states, over all its element's atoms, and its marks are the means around their 10% and 90% points. Its count includes its share of the bonds, so a formally empty shell has one too.", "In reality the 5f states of Am are much changed by spin–orbit coupling and by correlation, which are left out, so their figures are only a rough guide.", "The shares of the highest filled and the lowest empty state are means over any states that are degenerate with them. Those within 0.3 eV can differ, since a flatter band nearby can outweigh that state.", "The rest of the states lies in shells that aren't named, such as most elements' outer s, or in no orbital, as between the atoms. Most metals' empty p shells aren't projected on, so their neighbours' counts and shares take in part of that weight.", "The empty d shell of Cs isn't projected on, so the other atoms' shares take in part of that weight.", "The d shell of Am is wide enough to take in part of the neighbours' states, so its weight in the filled states can be too high.", "These states are calculated without spin–orbit coupling, which would split Cs 5p and I 5p.", "The remaining notes are on the crystal's structure and ground state.", "Nearly all the compounds of Am from which the hull is built are copies of like elements' compounds, so a missing competing phase is likelier than usual.", "A partly filled 5f shell has several states in r²SCAN, and a calculation can end in one that is up to 0.1 eV per atom above the lowest, with another gap and another ranking of the magnetic orders. In our tests against measurement, r²SCAN bound trivalent americium too weakly, by about 0.8 eV for each Am atom, and tetravalent by 0.4. So it can make americium divalent where it really isn't.", "The ground state's moments on americium are the spins alone, without the orbital moments that spin–orbit coupling brings. In trivalent americium, the usual kind, the orbital moment cancels the spin, so americium may really have no moment.", "r²SCAN puts the filled 5f levels of americium too high and the empty ones too low, so the real gap may be much wider than r²SCAN's, as it was by 1.5 to 2 eV in our tests of three dioxides.", "r²SCAN+rVV10 can choose the wrong magnetic order, or give one to a crystal that really has none."], "caution": "The crystal's structure or ground state is in some doubt; see the notes after the results.", "structure": {"cell": {"a": 7.361, "b": 10.492, "c": 17.371}, "sites": [["Cs", "2a", 0, 0, 0], ["Cs", "8l", 0, 0.2651, 0.3326], ["Am", "4j", 0.5, 0, 0.3862], ["S", "8n", 0.2499, 0.4044, 0], ["I", "2b", 0, 0.5, 0.5], ["Cl", "8l", 0, 0.2432, 0.1335], ["Cl", "8m", 0.2485, 0, 0.2746]], "relaxed_in": "r²SCAN+rVV10", "starting_structure": "a guess, made by putting other elements into another crystal's structure, with its cell estimated from like compounds, by learned potentials and a fit to DFT's volumes"}, "values": {"filled_shells": {"Cs 5p": {"electrons_per_atom": 6.0, "centre_eV": -7.0, "lower_mark_eV": -7.1, "upper_mark_eV": -6.7}, "Am 6d": {"electrons_per_atom": 2.1, "centre_eV": null, "lower_mark_eV": null, "upper_mark_eV": -1.7}, "Am 5f": {"electrons_per_atom": 6.3, "centre_eV": -0.78, "lower_mark_eV": -2.1, "upper_mark_eV": -0.1}, "S 3p": {"electrons_per_atom": 4.2, "centre_eV": -2.92, "lower_mark_eV": null, "upper_mark_eV": -0.4}, "I 5p": {"electrons_per_atom": 5.7, "centre_eV": -0.64, "lower_mark_eV": -0.9, "upper_mark_eV": -0.4}, "Cl 3p": {"electrons_per_atom": 5.5, "centre_eV": -2.11, "lower_mark_eV": -2.9, "upper_mark_eV": -1.3}}, "shares_within_0.3_eV_of_the_valence_band_top_percent": {"Am 5f": 62, "S 3p": 23, "Cl 3p": 12, "Am 6d": 1, "I 5p": 1, "the rest": 1}, "shares_within_0.3_eV_of_the_conduction_band_bottom_percent": {"Am 5f": 53, "S 3p": 27, "Cl 3p": 14, "Am 6d": 4, "the rest": 2}, "shares_of_the_highest_filled_state_percent": {"Am 5f": 74, "Cl 3p": 15, "S 3p": 9, "I 5p": 1, "the rest": 1}, "shares_of_the_lowest_empty_state_percent": {"Am 5f": 46, "S 3p": 36, "Cl 3p": 10, "Am 6d": 6, "the rest": 2}}, "ground_state": {"method": "r²SCAN+rVV10", "program": "our DFT code", "energy_above_hull_meV_per_atom": 36, "magnetic_order": "antiferromagnetic"}, "notes_on_the_results": {"notes": ["Part of Am 6d lies far down, among the s bands, which pull its lower mark down to −14.6 eV, and can pull its centre too, which comes out at −5.51 eV, so neither is given as a value.", "Part of S 3p lies far down, among the s bands, which pull its lower mark down to −5.7 eV, so that isn't given as a value.", "Energies are from the valence-band top, and states are counted down to −12 eV, or −17 for Cs 5p, Am 6d, S 3p, I 5p and Cl 3p. A shell may have gaps between its marks, so its centre is a mean and needn't be a level. Weight in a distant band can pull a mark far out, and the centre too.", "The highest energy at which Cs 5p holds most of the states is −6.82 eV, and the next band begins 2.20 eV above that.", "The remaining notes are on the crystal's structure and ground state.", "The ground state's band edges weren't searched for again with spin–orbit coupling, so its gap with that may be too wide."]}, "run_times": {"this_property": ["Our DFT code, r²SCAN+rVV10 single point with density of states (40 atoms, 3×3×3 k-mesh, 180-point k-mesh for the density of states, spin-polarised): 6.3 min on 16 vCPUs (Intel Xeon)."]}}